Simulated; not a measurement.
{"formula": "Bi4Ti3O12", "space_group": "Pc", "property": "large polarons", "method": {"name": "r²SCAN, by Fröhlich's model and Feynman's solution of it, from the band masses, the Born charges and the vibrations at Γ", "program": "dft", "known_error": "In our tests on six simple semiconductors and halides, the electrons' coupling lay within 20% of the value that follows from measurements in five (listed by Devreese, arXiv:cond-mat/0004497) and was half of it in CuCl (whose measured phonon we took from memory), and holes, edges of d or f bands and compounds of Pb, Bi or Po weren't tested."}, "notes": ["Spin–orbit coupling is left out. Where an edge is made of the levels of Bi, other than s levels, it can change that carrier's mass severalfold, and the other values change with the mass.", "Masses are in electron masses, at the polar phonons' energy from each band edge, and α is the Fröhlich coupling. The model leaves out short-range forces, which can trap a carrier whatever its α.", "Here k is in the reciprocal vectors of the cell that is given.", "The remaining notes are on the crystal's structure and ground state.", "With spin–orbit coupling a gap in r²SCAN is usually too narrow, so it needn't be nearer the real one than the gap without."], "caution": "The crystal's structure or ground state is in some doubt; see the notes after the results.", "structure": {"cell": {"a": 16.788, "b": 5.411, "c": 5.464, "beta": 99.34}, "sites": [["Bi", "2a", 0, 0.227, 0], ["Bi", "2a", 0.154, 0.2712, 0.5817], ["Bi", "2a", 0.446, 0.2465, 0.7438], ["Bi", "2a", 0.7114, 0.25, 0.8806], ["Ti", "2a", 0.3226, 0.2508, 0.2317], ["Ti", "2a", 0.5814, 0.2524, 0.3575], ["Ti", "2a", 0.8346, 0.2521, 0.4901], ["O", "2a", 0.0782, 0.4896, 0.8176], ["O", "2a", 0.0784, 0.01, 0.3177], ["O", "2a", 0.2183, 0.3041, 0.1861], ["O", "2a", 0.3347, 0.0352, 0.5379], ["O", "2a", 0.3585, 0.4839, 1.0007], ["O", "2a", 0.4656, 0.1856, 0.3481], ["O", "2a", 0.5661, 0.4634, 0.6677], ["O", "2a", 0.6004, 0.0265, 0.1247], ["O", "2a", 0.6984, 0.3228, 0.4673], ["O", "2a", 0.8, 0.0281, 0.2179], ["O", "2a", 0.8276, 0.4516, 0.8028], ["O", "2a", 0.9397, 0.1909, 0.5528]], "relaxed_in": "r²SCAN", "starting_structure": "a calculated one from the Materials Project"}, "values": {"electron_frohlich_coupling": 3.47, "electron_polaron_binding_meV": 209, "electron_polaron_mass_m_e": 4.8, "hole_frohlich_coupling": null, "hole_polaron_binding_meV": null, "hole_polaron_mass_m_e": null, "mean_longitudinal_polar_phonon_meV": 59}, "ground_state": {"method": "r²SCAN", "program": "dft", "energy_above_hull_meV_per_atom": 0, "magnetic_order": "none"}, "notes_on_the_results": {"notes": ["ε∞ is 6.25 and ε₀ is 83.9, and 1/ε∞ − 1/ε₀, as a mean over directions, is 0.148. The longitudinal polar modes that screen most lie between 20 and 99 meV. One mean stands for them only roughly.", "Electrons, at Γ: the conductivity mass is 1.5, and α uses ⟨√m⟩² = 2.0. Summed over the polar modes, α is 3.47, and with a mean phonon of 57 meV the length √(ħ/2mω) is 5.7 Å. The polaron is bound by 209 meV, and its mass is 4.8. With the band's anisotropy, the coupling adds to the polaron's mass, to first order, as α = 4.79 would in a round band. By direction and band, the masses run from about 0.92 to 66 or more, so one mass stands for them only roughly. So heavy a carrier, with so short a length, may really be a small polaron, which this model doesn't describe.", "Holes, at a point near k = (0.33, 0.27, 0): by our interpolation, one of their bands is flat, or curves the other way, in some direction, so no mass is given, and the model isn't applied.", "Each band within 0.12 eV of an edge is calculated out to 0.4 Å⁻¹ from it, and interpolated smoothly between the calculated directions. The conductivity mass is from the carriers' mean squared speed in those bands, by Boltzmann's weights. Their kT is set to two fifths of the phonons' energy, so that a parabolic band's current would be carried at that energy.", "For the coupling and the range of masses, a band is taken as a parabola in each direction, which understates α and the polaron's mass where it flattens further out. Where it doesn't reach the phonons' energy, the parabola is fitted where it comes nearest to that, and is rough. In the coupling, a split-off band counts by its Boltzmann factor at 300 K, or is left out if it's over 0.04 eV away and flat in some direction. A polaron's mass is the conductivity mass times the factor that Feynman's whole solution gives for the ellipsoid that best fits its band.", "The remaining notes are on the crystal's structure and ground state.", "The ground state's band edges weren't searched for again with spin–orbit coupling, so its gap with that may be too wide.", "Without spin–orbit coupling, a wide gap in r²SCAN of an oxide of Bi is typically within about 10% of the measured edge of absorption."]}, "run_times": {"this_property": ["r²SCAN DFPT Γ-point phonons, permittivity and Born charges with their ground state (38 atoms, 40 k-points, 96-point k-mesh for the field's response in a reduced basis): 58 min on 16 vCPUs (AMD EPYC).", "r²SCAN single point with band energies, 7 runs (38 atoms, 24 k-points): from 13 s (bands at 10 k-points) to 9.0 min (bands at 281 k-points) on 16 vCPUs, summing to 21 min.", "r²SCAN single point with band energies, 2 runs (38 atoms, 24 k-points): 73 s (bands at 1 k-point) and 3.2 min (bands at 15 k-points) on 4 vCPUs.", "Together these used 21 vCPU-hours."]}}